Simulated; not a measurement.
{"formula": "RbBSe3", "space_group": "P2_1/c", "property": "point defect", "of": {"defect": "Rb vacancy"}, "method": {"name": "HSE06 supercell at one k-point, with the atoms held where r²SCAN+rVV10 left them after a search in PBEsol, and corrected for its size", "program": "VASP 6.6.1, with our DFT code for the band gap and the permittivities, and pydefect 0.10.1 for the correction", "known_error": "This sort of defect wasn't checked systematically, but donors' levels deeper than 0.1 eV were 0.3 eV from measured ones on average, and anion vacancies' 0.5 eV; it binds localised holes less deeply than our study in r²SCAN, by up to 2 eV in the widest gaps."}, "notes": ["Charges from +3 to −1 were calculated, in a supercell of 60 atoms whose images lie 10.6 Å apart. There, at one mean-value k-point, away from Γ, VASP relaxed ten defect structures with PBEsol, and then, with r²SCAN+rVV10, the best at each charge that the defect held. A relaxation stops, often at its first step in the second functional, once it is predicted to gain under 4 meV more in the first or 8 meV in the second, and that gain is counted. One that runs out of steps may have up to 50 meV left. The size correction (after Kumagai and Oba) uses a static permittivity of 6.1 to 9.7 by axis.", "The remaining notes are on the crystal's structure and ground state.", "The gap in r²SCAN+rVV10 is typically 20 to 30% too narrow, by our tests."], "caution": "Some of these results are doubtful; see the notes after them.", "structure": {"cell": {"a": 7.211, "b": 12.312, "c": 6.169, "beta": 105.11}, "sites": [["Rb", "4e", 0.2437, 0.0764, 0.2948], ["B", "4e", 0.1982, 0.7294, 0.1789], ["Se", "4e", 0.0353, 0.6921, 0.8633], ["Se", "4e", 0.2969, 0.5872, 0.3384], ["Se", "4e", 0.4427, 0.6805, 0.6767]], "relaxed_in": "r²SCAN+rVV10", "starting_structure": "a measured one from the Crystallography Open Database"}, "values": {"host_band_gap_eV": 2.5, "stable_charges": [0, -1], "further_charges_may_be_stable": true, "transition_levels": [{"charges": "0/-1", "above_valence_band_eV": null, "below_conduction_band_eV": null}]}, "ground_state": {"method": "r²SCAN+rVV10", "program": "our DFT code", "energy_above_hull_meV_per_atom": 0, "magnetic_order": "none"}, "notes_on_the_results": {"notes": ["VASP then ran HSE06 on two of the defect's structures and on the perfect cell, with the atoms held. Those are the states that were stable in r²SCAN or might become so, and the hybrid hasn't tested any other charge. The valence-band top is the perfect cell's highest level, moved by r²SCAN's step from its k-point to the true top, and the gap of 2.5 eV is HSE06's by our DFT code.", "As the Fermi level rises through the gap, the defect's charge goes from 0 to −1. (0/−1) isn't settled: at a charge of 0, the study in r²SCAN, with self-interaction taken out, traps its hole, and the hybrid binds it less than that study does, and by under 0.6 eV if at all, on a structure from that study. It isn't known whether the defect can turn positive.", "Counting from the valence-band top, the study from r²SCAN+rVV10's energies, in the same gap, has (0/−1) at 0.55 eV. That study's energy at a charge of 0 isn't plain r²SCAN's, whose self-interaction tends to spread a carrier. The trapped hole's energy is taken from its orbital, as calculated in the same structure without that carrier.", "At a charge of −1, its 10 nearest Se (at first 3.48 to 3.84 Å away) move by under 0.05 Å on average, and its nearest B (at first 3.74 Å away) moves by under 0.05 Å on average.", "With self-interaction taken out, the study in r²SCAN traps a hole 0.55 eV from the valence-band top, at a charge of 0. Methods can differ by half an eV or more on such a carrier, even on one structure.", "These further numbers aren't settled. A state at a charge of 0 isn't counted, since a carrier is bound less than in r²SCAN with its self-interaction taken out. If it is counted, then by HSE06's own states, at 0 and −1, (0/−1) lies 0.21 eV above the valence-band top.", "No starting structure put a second hole into the first one's distortion, so a state with two may lie lower than any here, which would deepen its level or add one.", "HSE06 often makes so wide a gap too narrow, by a few tenths of an eV or, in the widest, by over 2 eV, so levels may lie further from one edge or both than is given, and one just inside the true gap may be missed."]}, "run_times": {"this_property": ["Our DFT code, r²SCAN single point (20 atoms, 18 k-points): 28 s on 4 vCPUs (AMD EPYC).", "Our DFT code, r²SCAN single point (20 atoms, 90 k-points): 13 s on 16 vCPUs (AMD EPYC).", "Our DFT code, r²SCAN single point with band energies, 3 runs (20 atoms, 18 k-points): from 12 s (bands at 24 k-points) to 17 s (bands at 60 k-points) on 16 vCPUs (AMD EPYC), summing to 42 s.", "Our DFT code, r²SCAN single point with band energies (20 atoms, 18 k-points, bands at 12 k-points): 42 s on 4 vCPUs (AMD EPYC).", "Our DFT code, HSE06 single point with band energies (20 atoms, 18 k-points, bands at 4 k-points): 1.8 min on 32 vCPUs (AMD EPYC).", "Our DFT code, r²SCAN single point with band energies (20 atoms, 40 k-points, bands at 4 k-points): 18 s on 4 vCPUs (AMD EPYC).", "Our DFT code, r²SCAN DFPT Γ-point phonons, permittivity and Born charges with their ground state (20 atoms, 40 k-points, further k-points of its own for the field's response): 3.2 min on 16 vCPUs (Intel Xeon).", "pydefect, finite-size charge corrections, 31 runs: 2 to 5 s each on 4 vCPUs (AMD EPYC), summing to 97 s.", "Its runs, timed or not, include those on the perfect crystal, and the semilocal search for the defect's structures."]}}